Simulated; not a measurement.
{"formula": "Ti2FeGa2", "space_group": "I4_1/amd", "property": "relaxed structure and formation energy", "method": {"name": "r²SCAN", "program": "dft", "known_error": "On magnetic metals in our tests, it missed measured formation enthalpies by 0.08 eV per atom and volumes by 2% on average. Its competing phases and elements may have used any of our builds. Put on one zero, their energies agreed within 0.13 meV per atom in nine of ten, but about one magnetic run in fifty ended in another state."}, "notes": ["A learned potential took the relaxation's first steps, and DFT finished it. No distortion of lower symmetry was looked for, except any that an order of spins or orbitals brings, so the crystal may be unstable against one.", "The hull is built from a list of measured and predicted phases of these elements, in the same method. Most of those were relaxed by a learned potential and then loosely by DFT, which in a few left the potential's cell as it was.", "In our tests the cohesive energies of 22 transition metals missed by 0.4 eV per atom on average, and a compound carries its elements' errors in proportion.", "The states at the Fermi level are averaged over about 0.1 eV.", "The formation energy is relative to ω-Ti (lower in r²SCAN than its usual form), ferromagnetic bcc Fe and α-Ga.", "Our list of phases has no other structure of this formula, so none was compared.", "r²SCAN puts the magnetic metals Cr, Fe and Co too low in energy beside many of their compounds, so one that has been made can seem unstable, most of all where that element is among its competing phases. In our tests, the formation energies of CoSb, Co₂P, Zr₂Co, HfCo₂, FeGe, FeSi and Cr₃Si lay about 0.1 to 0.2 eV per atom above measured ones, but those of Pt's alloys with Cr or Fe (CrPt₃, FePt, FePt₃ and Fe₃Pt) lay about as far below."], "caution": "Some of these results are doubtful; see the notes after them.", "values": {"formation_energy_eV_per_atom": -0.361, "energy_above_hull_meV_per_atom": 75, "cohesive_energy_eV_per_atom": 4.3, "band_gap_eV": 0.0, "states_at_fermi_level_per_eV_per_atom": 0.17, "unenhanced_sommerfeld_coefficient_mJ_per_K2_per_mol_of_atoms": 0.41, "density_g_per_cm3": 6.36, "volume_Å3_per_atom": 15.19, "magnetic_order": "ferrimagnetic", "kind_of_order_is_decided_in_this_method": false, "net_moment_μB_per_formula_unit": 0.03, "dimensions_of_bonding": 3, "is_polar": false, "nearest_neighbours_Å": {"Ti–Fe": 2.41, "Fe–Ga": 2.46}, "neighbours": {"Ti": "2 Fe at 2.41 Å (116° apart), 7 Ga (1 at 2.67, 2 at 2.78 and 4 at 2.89 Å) and 2 Ti at 2.84 Å", "Fe": "4 Ti at 2.41 Å and 4 Ga at 2.46 Å", "Ga": "2 Fe at 2.46 Å, 7 Ti (1 at 2.67, 2 at 2.78 and 4 at 2.89 Å) and 2 Ga at 2.72 Å"}, "lowest_mixture_of_other_formulas": [{"formula": "Ti2Fe3Ga", "space_group": "P6_3/mmc", "share_of_atoms": 0.4, "formation_energy_eV_per_atom": -0.316, "structure_is_by_analogy": true}, {"formula": "Ti2Ga3", "space_group": "P4/m", "share_of_atoms": 0.333, "formation_energy_eV_per_atom": -0.507, "structure_is_from": "the Materials Project"}, {"formula": "TiGa", "space_group": "P4/mmm", "share_of_atoms": 0.267, "formation_energy_eV_per_atom": -0.527, "structure_is_from": "the Materials Project"}], "energy_above_that_mixture_meV_per_atom": 75}, "structure": {"origin_choice": 2, "cell": {"a": 4.084, "c": 18.213}, "sites": [["Ti", "8e", 0, 0.25, 0.0543], ["Fe", "4a", 0, 0.75, 0.125], ["Ga", "8e", 0, 0.25, 0.2007]], "relaxed_in": "r²SCAN", "before_relaxation": {"source": "a calculated one from the Alexandria database", "space_group": "I4_1/amd", "origin_choice": 2, "cell": {"a": 4.108, "c": 18.298}, "sites": [["Ti", "8e", 0, 0.25, 0.0536], ["Fe", "4a", 0, 0.75, 0.125], ["Ga", "8e", 0, 0.25, 0.2002]]}}, "notes_on_the_results": {"notes": ["The magnetic order is undecided, since the lowest states are too close to rank with confidence. DFT often gives a metal weak moments that the real one lacks, so this one's may not be real.", "It has no gap, as the valence and conduction bands overlap, by at least 0.37 eV."]}, "run_times": {"relaxation_and_ground_state": ["The learned potential PET-OMat, first guess at the structure, which DFT may not use (10 atoms): 6 s on 4 vCPUs (Intel Xeon).", "r²SCAN single point, 10 runs (10 atoms): from 12 s (64 k-points, spin-polarised) to 54 s (576 k-points, spin-polarised) on 4 vCPUs (AMD EPYC), summing to 4.6 min.", "r²SCAN single point, 9 runs (20 atoms, spin-polarised): from 8 s (128 k-points, light settings) to 46 s (288 k-points) on 16 vCPUs (AMD EPYC), summing to 5.0 min.", "r²SCAN relaxation, 3 runs (spin-polarised): from 15 s (10 atoms, 243 k-points, 7 steps) to 66 s (20 atoms, 135 k-points, 7 steps) on 16 vCPUs (AMD EPYC), summing to 99 s.", "r²SCAN relaxation (10 atoms, 243 k-points, 5 steps): 17 s on 4 vCPUs (AMD EPYC).", "r²SCAN single point, 3 runs (10 atoms, spin-polarised, light settings): from 30 s (256 k-points) to 48 s (392 k-points) on 4 vCPUs (AMD EPYC), summing to 1.8 min.", "r²SCAN single point with band energies, 4 runs (10 atoms, 576 k-points, spin-polarised): from 16 s (bands at 15 k-points) to 29 s (bands at 461 k-points) on 16 vCPUs (AMD EPYC), summing to 93 s.", "Together these used 2.6 vCPU-hours."]}}